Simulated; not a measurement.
{"formula": "K8Co3O8", "space_group": "C2/m", "property": "refractive index and optical absorption", "method": {"name": "r²SCAN+U by independent particles, moved to HSE06's gap, without excitons, local fields, phonons or spin–orbit coupling", "program": "dft", "known_error": "We have no test on magnets, and in our tests on 54 other crystals with direct gaps over 1.2 eV, it missed the refractive index measured below the gap by 3% on average."}, "notes": ["In a magnet one shift for all transitions is crude, and those within an ion's own shell, which colour many such crystals, are missing.", "The onsets share the error of HSE06's gap. In our tests on 44 magnetic insulators of 3d metals, HSE06 missed the measured gap, mostly an edge of absorption, by 0.7 eV on average, and was usually too wide.", "The remaining notes are on the crystal's structure and ground state.", "In our tests on oxides, the gap in r²SCAN with a U missed measured ones by 0.5 eV on average, and was about as often too wide as too narrow.", "r²SCAN+U can choose the wrong magnetic order, or give one to a crystal that really has none."], "caution": "The crystal's structure or ground state is in some doubt; see the notes after the results.", "structure": {"cell": {"a": 19.334, "b": 5.403, "c": 7.825, "beta": 107.47}, "sites": [["K", "4i", 0.1034, 0, 0.4486], ["K", "4i", 0.1708, 0, 0.9656], ["K", "4i", 0.305, 0, 0.708], ["K", "4i", 0.4712, 0, 0.2617], ["Co", "2a", 0, 0, 0], ["Co", "4i", 0.3117, 0, 0.302], ["O", "4i", 0.0229, 0, 0.8047], ["O", "4i", 0.224, 0, 0.3278], ["O", "4i", 0.3221, 0, 0.0856], ["O", "4i", 0.3905, 0, 0.4913]], "relaxed_in": "r²SCAN+U (U = 2.3 eV on Co)", "starting_structure": "a calculated one from the Alexandria database"}, "values": {"refractive_index_at_long_wavelengths": 1.7, "electronic_permittivity": 2.88, "refractive_index_at_589_nm": 1.75, "refractive_index_at_589_nm_by_polarisation": {"along b": 1.62, "at 35° from a": 1.77, "at 18° from c": 1.85}, "birefringence_at_long_wavelengths": 0.196, "birefringence_at_589_nm": 0.234, "abbe_number": 18, "onset_of_direct_absorption_at_1_per_μm_eV": 3.65, "onset_above_band_gap_eV": 0.56, "onset_of_direct_absorption_at_10_per_μm_eV": 4.51, "direct_absorption_at_589_nm_per_μm": 0, "efficiency_of_an_ideal_solar_cell_0.5_μm_thick_by_direct_absorption_percent": 0.6}, "ground_state": {"method": "r²SCAN+U", "program": "dft", "energy_above_hull_meV_per_atom": 21, "magnetic_order": "ferromagnetic", "kind_of_order_is_decided_in_this_method": false}, "notes_on_the_results": {"notes": ["Every transition is moved up by 1.01 eV, which makes the least direct gap 3.57 eV, as in HSE06. The band gap in HSE06 is 3.09 eV, and without a phonon or the flip of a spin nothing is absorbed between the two.", "The transition across r²SCAN+U's least direct gap, at Γ, is weak: its Kane energy 2|p|²/m is 0.44 eV, as a mean over polarisations. That is summed over the 2 transitions within about 0.03 eV of the lowest. The first transition at that point whose mean Kane energy is 1 eV or more lies 1.61 eV higher.", "Some polarisation reaches 1 per μm at 3.60 eV, and at 4.05 eV all of them do, a spread of 0.44 eV. The first polarisation lies nearly perpendicular to the ab plane and the last along b, 90° apart.", "Up to 11 eV, the mean ε₂, smoothed by 0.1 eV, has peaks of 4.4 at 5.4 eV, 2.8 at 7.5 eV and 1.6 at 10.2 eV.", "Sunlight (AM1.5G) offers 1.4 mA/cm² above the band gap of 3.09 eV, of which a film 500 nm thick on a mirror, with no reflection at its front, absorbs 0.2 by direct transitions. With only the radiative loss of a perfect absorber with that gap, a film's efficiency would be 0.6%.", "The remaining notes are on the crystal's structure and ground state.", "The lowest calculated mixture of competing phases rests on the fitted energy of Co, with which that metal's compounds are usually off by 0.1 eV for each of its atoms, and seldom by over 0.3. Alloys and other metal-rich compounds of Co are left out in r²SCAN+U, and one of them might lower the mixture.", "The magnetic order is undecided, since the lowest states are too close to rank with confidence."]}, "run_times": {"this_property": ["HSE06 single point with band energies (19 atoms, 30 k-points, bands at 6 k-points, spin-polarised): 2.2 min on 16 vCPUs (Intel Xeon).", "r²SCAN+U single point with independent-particle optics (19 atoms, 160 k-points, 80-point k-mesh for the optics, 181 bands, k·p interpolation between the k-points, spin-polarised): 49 s on 16 vCPUs (AMD EPYC).", "r²SCAN+U single point with independent-particle optics (19 atoms, 160 k-points, 1 k-point for the optics, 50 empty bands, spin-polarised): 43 s on 16 vCPUs (AMD EPYC).", "Together these used 59 vCPU-minutes."]}}